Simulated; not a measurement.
{"material": "amorphous Y₂O₃ on monolayer MoSe₂", "family": "amorphous insulators on monolayer channels", "design": {"channel": "MoSe2", "host": "Y", "guest": null, "share": 0.4, "nitrogen": 0}, "what": "band alignment of amorphous Y₂O₃ and monolayer MoSe₂, as the mean of 16 stacks", "method": "A stack is periodic, with one perfect trigonal prismatic sheet of 12 formula units between the two faces of a film of the insulator. The film was melted and quenched alone by the learned potential PET-MAD, with every mass set to 25 u, and four hydrogens on each face, which extra anions balance (two H₂O in an oxide). Restraints kept it within 21 Å, the anions apart, and each hydrogen on an anion near its face. That potential, with D3's dispersion, laid the sheet on the film and set the stack's height. Then r²SCAN+rVV10 relaxed its atoms for up to about eight steps at Γ, and r²SCAN at one other k-point lined up the sheet and the film's middle by the potentials at their atoms. The insulator's edges are medians over 6 cells of the glass alone, which PET-MAD quenched and r²SCAN relaxed. They are from PBE0 with 1/ε∞ of exact exchange, in one snapshot of PET-MAD's zero-point and 300 K vibrations. The sheet is cut from the 2H crystal, as r²SCAN+rVV10 relaxes that. Its edges are the free sheet's in HSE06, each moved as spin–orbit coupling moves r²SCAN's. The code is our DFT code, but for the crystal, the spin–orbit shifts and the glass's ε∞, which are VASP's. The optical permittivity is from r²SCAN in VASP.", "check_against_measurements": {"summary": "This method failed its check, against 20 barriers for holes by photoemission on MoS₂ and WS₂ of one or more layers. A change of insulator was 1.31 eV off (root mean square), where 0.5 was allowed and predicting no change gives 1.28. The values were 1.0 eV off, and the worst, one each of TiO₂ and ZnO, 2.5 eV. Three changes of channel on silica were 0.95 eV off, against 0.57. Six conduction edges by internal photoemission were from 0.4 eV too low to 1.4 eV too high. These figures are from before hydrogen was tethered to the anions in the melt. The channel's gap, which the barrier for electrons subtracts, is unchecked, as are the density, the permittivity and the bonds.", "properties": {}}, "caveats": ["The barriers rest on the dipoles of the film's faces, which the potential and the assumed amount of hydrogen set, and the standard errors leave that out. The potential feels no long-range field, and nothing keeps a film unpolarised. So a stack's barriers are for the film's middle, between faces whose own can differ by 2 eV. An insulator that is grown on a sheet may meet it quite differently, and its screening of the sheet's gap isn't included.", "A stack has a gap if r²SCAN gives it over 0.3 eV at its one k-point. The others are averaged in, and the mean is unsound if they are the majority.", "By our own rule, a cell is partly crystallised if its cations' strongest Bragg peak is over half a perfect crystal's. Glassy ones have 0.15 to 0.4 of it, and some lie between.", "The hybrid's gaps of these glasses can miss those of real films by about 2 eV either way. Silica's is 9.9 eV against a measured 8.9 (Afanas'ev and Stesmans, 2000).", "The quick quench leaves defects in some films, such as molecules of water, or silicon with under four anions."], "percent_of_stacks_with_a_gap": 100.0, "channel_gap_ev": 1.799, "values": {"electron_barrier_ev": 2.875, "hole_barrier_ev": 0.791, "insulator_gap_ev": 5.464, "density_g_cm3": 4.997, "optical_permittivity": 3.81}, "standard_errors_of_sampling": {"electron_barrier_ev": 0.086, "hole_barrier_ev": 0.068, "insulator_gap_ev": 0.091, "density_g_cm3": 0.03, "optical_permittivity": 0.018}, "standard_deviation_between_stacks_ev": 0.236, "with_the_glass_edges_from": {"r2scan": {"electron_barrier_ev": 2.211, "hole_barrier_ev": -0.25}, "hse06": {"electron_barrier_ev": 2.481, "hole_barrier_ev": 0.475}, "dielectric_dependent_pbe0_at_rest": {"electron_barrier_ev": 2.859, "hole_barrier_ev": 0.95}}, "partly_crystallised_but_counted_with_the_rest": {"stacks": "6 of 16", "cells_of_the_glass": "3 of 6"}, "estimate_for_four_sheets": {"how": "No such stack was calculated. Four free sheets' edges are placed by the potentials at their outermost sheet's atoms, in the monolayer's line-up. They are from a 6×6 k-mesh, which can widen the gap by about 0.1 eV.", "electron_barrier_ev": 2.914, "hole_barrier_ev": 1.012, "channel_gap_ev": 1.539}, "definitions": "The barrier for holes is the channel's valence edge less the insulator's, and that for electrons is the insulator's conduction edge less the channel's. By our own rule, the glass's valence edge passes over one filled level for every 20 anions, which in oxides usually puts it 0.2 to 0.7 eV under the highest, and with nitrogen can put it further. Its conduction edge passes over up to as many empty levels that are spread over fewer than ten atoms.", "run_times": ["r²SCAN and HSE06 on the channel in our DFT code, 2 runs (3 to 12 atoms): 10 to 58 s each on 16 vCPUs (AMD EPYC).", "melt, quench and vibrations of the glass with PET-MAD, 6 runs (100 atoms): 794 to 1,457 s each on 4 vCPUs (AMD EPYC, Intel Xeon).", "r²SCAN relaxation of the glass in our DFT code, 6 runs (100 atoms): 71 to 793 s each on 16 vCPUs (AMD EPYC, Intel Xeon).", "levels of the glass in our DFT code, once with HSE06 and twice with dielectric-dependent PBE0, 6 runs (100 atoms): 268 to 374 s each on 16 vCPUs (AMD EPYC, Intel Xeon).", "melt and quench of the film with PET-MAD, 16 runs (127 atoms): 957 to 2,877 s each on 4 vCPUs (AMD EPYC, Intel Xeon).", "relaxation of the sheet on the film with PET-MAD and D3, 16 runs (163 atoms): 253 to 617 s each on 4 vCPUs (AMD EPYC, Intel Xeon).", "r²SCAN+rVV10 relaxation of the stack in our DFT code, 16 runs (163 atoms): 69 to 204 s each on 16 vCPUs (AMD EPYC, Intel Xeon)."]}